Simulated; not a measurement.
{"fragment": "N2", "formula": "N2", "covered_by": "PF3*, 4 in the cell, or 3.6 a nm²", "face": "Mo(110)", "about": "Part of a network of reactions for the thermal atomic layer deposition of Mo on itself. The slab was cut from the crystal at rev-vdW-DF2's lattice (a = 3.149 Å), and is 6.7 Å thick, with its lowest 50% of atoms held. In rev-vdW-DF2's tests of this slab with Cl, CO and an adatom, a finer k-mesh than the energies' moved an energy of adsorption by up to 0.03 eV (1.5%), a wider cell (where the site was the same) by 0.02 eV (0.8%), and more held layers by 0.02 eV (0.9%), where the percentages are of those energies' mean size. ", "method": "Plane-wave PAW DFT in our DFT code. rev-vdW-DF2 made the structures and vibrations, from starts that learned potentials proposed, and r²SCAN+rVV10, optB88-vdW and RPBE are single points on those structures. optB88-vdW is close kin to rev-vdW-DF2, so their agreement shows little. RPBE has no dispersion, so it binds large fragments too weakly, to the slab and to each other. A star marks what is adsorbed. Energies are electronic, with no zero-point energy unless they say so. PET-MAD ran with D3 dispersion. The slab is Mo64, with its lowest 32 atoms held, in a cell of 1.12 nm² by 22.5 Å, with a dipole correction. Its k-mesh is 2×2 shifted for structures and 3×3 for energies, which are extrapolated from a Gaussian smearing of 0.2 eV. Each energy had a search for lower electronic states. rev-vdW-DF2's also tested for a magnet, and the other methods have spin only where it found one. In a bond or a structure the slab's atoms are marked (s) and the layer's (l), and z is from the slab's highest atom under the layer alone. Atoms count as bonded within 1.22 times the sum of their covalent radii plus 0.1 Å, and hollows of different stacking aren't told apart. Wavenumbers are with the slab held still, so by the reduced mass the stretch of a bond to one of its atoms is too low, by up to about half where that atom is much the lighter. The layer is held still too, so the stretch of a heavy atom's bond to one of its light atoms can be several times too low. The layer's copies are spectators, and whatever the equation names is added to them. Every structure has that same count, which stay whole on the slab but are arranged anew, and its energy is taken against the layer alone, as its own search arranged it, which needn't be the lowest way. What is added can squeeze the spectators into the rest of a small cell, which can cost more than on a wide face at this coverage. Only a metal atom that is added, bare or in a complex, may bond to spectators, and not if one of its ligands is their like. Any other bond to one counts as another species, and so as another step. Whether such a layer would form, or last at a process's temperature, isn't tested here.", "the_layer_alone_in_rev-vdW-DF2": {"copies_by_their_bonds": {"P to 2 Mo": 4}}, "known_errors": ["Against 9 binding energies of H, O and small molecules on Ru, Rh and Ir, derived from measurements, the mean absolute error was 0.33 eV (29% of the mean size) in rev-vdW-DF2, 0.49 (43%) in r²SCAN+rVV10, 0.33 (29%) in optB88-vdW and 0.29 (25%) in RPBE. In rev-vdW-DF2, all of them were too strong. RPBE's error is mostly that of NH₃ and two alkanes, which it binds too weakly or not at all. In rev-vdW-DF2, 7 differences between them of over 0.2 eV (0.61 on average) were 25% off, and 100% had the right sign. So rev-vdW-DF2 missed our pass mark (0.2 eV and 25%, with differences under 50% off and 85% right in sign). Trends between faces are barely tested. No measured case had a halogen, a precursor or a large ligand, or was on Mo or a compound.", "That check is of clean faces. Among spectators only two values were checked, water's binding among O on Ru and CO's barrier to burning among O on Rh (with 0.44 of a layer, against the measured 0.5), and the mean absolute error was 0.18 eV (20% of the mean size) in rev-vdW-DF2, 0.33 (37%) in r²SCAN+rVV10, 0.18 (21%) in optB88-vdW and 0.27 (30%) in RPBE. These are too few for a pass.", "A lower arrangement may exist. A fragment that is no step's reactant has seldom had such a start.", "Of 161 random states and tops on covered faces, a search twice as long from another seed found one lower by over 0.1 eV for 29 (18%), by 1.12 eV at most, and only a higher one for 25. It found one for 1 of the 2 that had none.", "In 14 random cases with no spin in the narrower cells, VASP's r²SCAN+rVV10 gave the saddles' heights over their two ends within 0.008 eV of this program's on average (1.0% of their mean size), and 0.04 eV at worst."], "search": "The learned potential PET-MAD relaxed 72 starts, and then 32 changes to the lowest. Another learned potential relaxed the lowest again. DFT relaxed 5 of the proposed structures.", "reaction": "N2(g) → N2*", "its_energy_eV": {"covered": {"rev-vdW-DF2": -1.55, "r²SCAN+rVV10": -1.66, "optB88-vdW": -1.45, "RPBE": -0.82, "range": "0.84 eV, 61% of their mean size (0.21 eV without RPBE)", "signs": "agree"}, "clean": {"rev-vdW-DF2": -1.61, "r²SCAN+rVV10": -1.8, "optB88-vdW": -1.5, "RPBE": -0.78}}, "rise_from_the_clean_face_eV": {"rev-vdW-DF2": 0.05, "r²SCAN+rVV10": 0.14, "optB88-vdW": 0.05, "RPBE": -0.04, "range": "0.18 eV, of values near zero (0.09 eV without RPBE)", "signs": "differ, but only by RPBE's"}, "in_rev-vdW-DF2": {"bonded": "N to 3 Mo (×2)", "bonded_on_the_clean_face": "N to 3 Mo (×2)", "bonds_to_the_slab_Å": {"N1–Mo(s)": [2.05, 2.22, 2.23], "N2–Mo(s)": [2.06, 2.2, 2.23]}, "own_bonds_Å": {"N1–N2": 1.31}, "bader_charge_e": -1.37, "bader_charges_e": {"N1": -0.69, "N2": -0.68}, "work_function_eV": {"the_layer_alone": 5.43, "with_it": 5.66}, "wavenumbers_cm-1": "268 306 311 352 382 1111", "to_the_nearest_spectators_Å": ["N2–F(l) 3.70", "N1–P(l) 4.00", "N2–P(l) 4.04"], "structure_Å": "N1 0.00 0.00 1.29; N2 -1.08 0.75 1.29; Mo(s) -1.52 -0.94 -0.05; Mo(s) 1.29 -0.95 0.01; Mo(s) 0.43 1.73 -0.02; Mo(s) -2.38 1.70 0.01; F(l) -2.76 -2.03 3.08; P(l) 3.81 -0.63 2.33; P(l) -4.59 2.52 2.19"}, "run_times": ["a search for a fragment's layers with the learned potential PET-MAD (100 atoms): 1,724 s on 16 vCPUs (AMD EPYC).", "anneals by molecular dynamics, and relaxations with a learned potential, and not DFT (80 atoms): 136 s on one shared H100.", "relaxations with a learned potential, and not DFT, 2 runs (80 to 82 atoms): 2 s each on one shared H100.", "rev-vdW-DF2 relaxation of a slab in our DFT code, 9 runs (80 to 82 atoms): 126 to 439 s each on 16 vCPUs (AMD EPYC, Intel Xeon).", "rev-vdW-DF2 single point on a slab in our DFT code, with a search for lower electronic states, 3 runs (80 to 82 atoms): 33 to 265 s each on 16 vCPUs (AMD EPYC).", "a search for a fragment's poses with the learned potential PET-MAD (66 atoms): 85 s on 16 vCPUs (AMD EPYC).", "a search for a fragment's poses among spectators with the learned potential PET-MAD (82 atoms): 256 s on 16 vCPUs (AMD EPYC).", "r²SCAN+rVV10 single point on a slab in our DFT code, with a search for lower electronic states, 2 runs (80 to 82 atoms): 118 to 165 s each on 16 vCPUs (AMD EPYC).", "optB88-vdW single point on a slab in our DFT code, with a search for lower electronic states, 2 runs (80 to 82 atoms): 39 to 43 s each on 16 vCPUs (AMD EPYC).", "RPBE single point on a slab in our DFT code, with a search for lower electronic states, 2 runs (80 to 82 atoms): 34 to 68 s each on 16 vCPUs (AMD EPYC).", "rev-vdW-DF2 force constants of an adsorbate by finite differences in our DFT code (82 atoms): 163 s on 16 vCPUs (AMD EPYC)."]}